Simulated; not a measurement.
{"formula": "YNiAs2", "space_group": "P4/nmm", "property": "optical response and colour of a metal", "method": {"name": "r²SCAN", "program": "dft", "known_error": "In our tests on 21 metals, its reflectance near 633 nm missed the measured one by 4 percentage points in the median, but by 19 to 28 in copper, TiN and AuAl₂, and in an earlier test by 38 in VN."}, "notes": ["The spectrum is that of independent particles, without local fields or spin–orbit coupling. The free electrons' damping isn't calculated, but taken as 0.1 eV. The transitions between bands are smeared by 0.1 eV, and their lifetimes, which would smooth peaks and dips, are left out.", "A reflectance is a flat surface's at normal incidence, and the colour is that of its mirror reflection in daylight. They and ε are means over polarisations. The film is free-standing and has that mean ε, and the sunlight is AM1.5G. The sphere is far smaller than the wavelength, and a value for a range is a mean over photon energy. The dip is the lowest clear local minimum from 390 to 750 nm, and its place is only rough.", "The lowest plasmon is taken as the first energy at which ε₁ rises through zero with an ε₂ under 2, or under 5 if that zero is sharp. The strongest peak of energy loss can lie far higher. Over 8 eV ε₁ often grazes zero, so the plasmon can be many eV wide, and another zero could have counted. Its energy hasn't been tested against measurement."], "values": {"unscreened_plasma_energy_of_free_electrons_eV": 4.26, "least_unscreened_plasma_energy_over_polarisations_eV": 2.65, "polarisation_of_plasmon_and_onset": "across c", "lowest_plasmon_eV": 17.3, "interband_onset_eV": null, "reflectance_percent": {"450 nm": 43, "550 nm": 49, "633 nm": 55, "650 nm": 56}, "permittivity_at_633_nm": {"ε1": -5.2, "ε2": 12}, "dip_in_reflectance": {"wavelength_nm": 440, "reflectance_percent": 43}, "interband_ε2": {"0.5 eV": 123, "0.75 eV": 62, "1 eV": 34, "1.25 eV": 19, "1.5 eV": 11, "2 eV": 11, "3 eV": 11, "5 eV": 7.2}, "plasmonic_quality_−ε1/ε2_at_633_nm": 0.43, "colour_CIELAB": {"L*": 76, "a*": 3, "b*": 7, "C*": 8}, "sunlight_absorbed_by_an_opaque_piece_percent": 39, "daylight_through_a_10_nm_film_percent": 40, "width_of_hyperbolic_range_eV": 0.0, "absorption_of_a_small_sphere_in_water_um2_per_um3": {"400 to 700 nm": 19, "700 to 1350 nm": 5.8}, "mean_interband_ε2_from_800_to_2500_nm": 43}, "structure": {"origin_choice": 2, "cell": {"a": 3.933, "c": 9.444}, "sites": [["Y", "2c", 0.25, 0.25, 0.2603], ["Ni", "2a", 0.75, 0.25, 0], ["As", "2b", 0.75, 0.25, 0.5], ["As", "2c", 0.25, 0.25, 0.8622]], "relaxed_in": "r²SCAN", "starting_structure": "a calculated one from the Alexandria database"}, "ground_state": {"method": "r²SCAN", "program": "dft", "energy_above_hull_meV_per_atom": 97, "magnetic_order": "none"}, "notes_on_the_results": {"notes": ["The free electrons' plasma energy is 4.26 eV (4.9 across c and 2.6 along c). The plasmon is given for light polarised across c, where the crystal conducts best. That polarisation's ε₁ first rises through zero at 4.62 eV, but with an ε₂ of 5.9 that is too damped to count as a plasmon. The lowest zero that is sharp, or has little loss, is the plasmon at 17.30 eV.", "Up to 8 eV, the mean ε₂ of the transitions between bands has local peaks of 11 at 3.1 eV and 8.5 at 7.0 eV. For light polarised across c, the ε₂ of the transitions between bands is already over 1 at 0.3 eV, the lowest energy that is looked at, so no onset is given. A clear window, in which it stays under 1 just above the plasmon, is looked for only where the plasmon lies under 5 eV.", "At 633 nm, by axis, ε is −9.6 + 13i across c and 3.6 + 9.7i along c. Depending on the polarisation, it reflects 65% across c and 37% along c, a contrast of 28 points.", "The absorption of a small sphere of it in water has no strong, clear peak between 0.5 and 5 eV, but rises to 55 μm² per μm³ by 5 eV. The sphere's plasmon needs ε₁ near −3.5 and a small ε₂.", "From 1.40 eV to 4.62 eV, ε₁ is negative for one polarisation and positive for another, and that is the widest of several such stretches. But to count as hyperbolic it has to be larger in size than ε₂ in both, and no such range is 0.05 eV wide. Within that stretch it comes nearest at 2.19 eV, where ε is −6.9 + 11i across c and 4.7 + 7.5i along c."]}, "run_times": {"this_property": ["r²SCAN single point with independent-particle optics (8 atoms, 384 k-points, 192-point k-mesh for the optics, 126 bands, k·p interpolation between the k-points): 80 s on 4 vCPUs (AMD EPYC)."]}}